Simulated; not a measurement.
{"formula": "CdGaPS", "space_group": "R3m", "property": "Seebeck coefficient against doping and temperature", "of": {"carriers": "holes"}, "method": {"name": "Boltzmann equation at a constant relaxation time, on r²SCAN's bands with spin–orbit coupling", "program": "The DFT code and BoltzTraP2 26.3.1"}, "notes": ["BoltzTraP2 interpolated the bands from 209 k-points that symmetry leaves distinct, and misses further points near the edges by about 1 meV.", "Each mass is that of one parabolic band with as many holes and the same conductivity or Seebeck coefficient.", "The values without an axis are for grains of all orientations side by side.", "While one sign of carrier conducts, the coefficient depends on how the relaxation time changes with energy, and not on its length. The second set of values has scattering in proportion to the density of states, which in doped crystals missed measurements by more, nearly always falling short, and sometimes had the wrong sign.", "Doping only moves the Fermi level in the static crystal's bands, which is crude at 10²¹ per cm³. Phonon drag and polarons are left out, and whether the crystal can be so doped or so heated isn't calculated.", "The remaining notes are on the crystal's structure and ground state.", "The gap in r²SCAN is typically 20 to 30% too narrow, by our tests."], "caution": "Some of these results are doubtful; see the notes after them.", "structure": {"cell": {"a": 3.949, "c": 19.997}, "sites": [["Cd", "3a", 0, 0, 0], ["Ga", "3a", 0, 0, 0.4949], ["P", "3a", 0, 0, 0.1261], ["S", "3a", 0, 0, 0.6112]], "relaxed_in": "r²SCAN", "starting_structure": "a calculated one, made by putting other elements into a structure from the Materials Project or the Crystallography Open Database and relaxing it with the learned potential PET-OMat"}, "values": {"net_doping_per_cm3": [1e+18, 1e+19, 1e+20, 1e+21], "seebeck_coefficient_microvolt_per_K": {"300 K": [495, 305, 140, 41], "600 K": [605, 408, 219, 84], "900 K": [667, 470, 277, 122]}, "seebeck_coefficient_with_scattering_by_density_of_states_microvolt_per_K": {"300 K": [379, 201, 90, 2], "600 K": [517, 323, 152, 27], "900 K": [584, 388, 200, 55]}, "seebeck_coefficient_by_axis_microvolt_per_K": {"a": {"300 K": [495, 305, 140, 37], "600 K": [603, 406, 217, 77], "900 K": [662, 464, 271, 113]}, "c": {"300 K": [497, 305, 138, 62], "600 K": [615, 418, 233, 119], "900 K": [699, 501, 311, 163]}}, "conductivity_over_relaxation_time_1e18_per_ohm_m_s": {"300 K": [0.049, 0.49, 4.8, 39], "600 K": [0.047, 0.47, 4.6, 38], "900 K": [0.044, 0.44, 4.3, 37]}, "conductivity_over_relaxation_time_by_axis_1e18_per_ohm_m_s": {"a": {"300 K": [0.065, 0.64, 6.4, 50], "600 K": [0.061, 0.61, 6.0, 48], "900 K": [0.056, 0.56, 5.5, 45]}, "c": {"300 K": [0.018, 0.18, 1.8, 17], "600 K": [0.018, 0.18, 1.8, 19], "900 K": [0.018, 0.18, 1.8, 20]}}, "undoped_seebeck_coefficient_microvolt_per_K": {"900 K": -546}, "undoped_seebeck_coefficient_with_scattering_by_density_of_states_microvolt_per_K": {"900 K": -916}, "undoped_seebeck_coefficient_by_axis_microvolt_per_K": {"a": {"900 K": -465}, "c": {"900 K": -768}}, "undoped_conductivity_over_relaxation_time_1e18_per_ohm_m_s": {"900 K": 0.00016}, "undoped_conductivity_over_relaxation_time_by_axis_1e18_per_ohm_m_s": {"a": {"900 K": 0.00017}, "c": {"900 K": 0.00012}}, "undoped_carriers_of_each_sign_per_cm3": {"900 K": 740000000000000.0}, "fermi_level_below_the_valence_band_top_eV": {"300 K": [-0.07, -0.01, 0.08, 0.29], "600 K": [-0.21, -0.09, 0.04, 0.28], "900 K": [-0.38, -0.2, -0.01, 0.25]}, "conductivity_mass_in_electron_masses": {"300 K": [0.57, 0.58, 0.58, 0.72], "600 K": [0.6, 0.6, 0.61, 0.74], "900 K": [0.65, 0.65, 0.66, 0.76]}, "seebeck_mass_in_electron_masses": {"300 K": [1.0, 1.1, 1.2, 1.4], "600 K": [1.2, 1.2, 1.2, 1.5], "900 K": [1.3, 1.3, 1.3, 1.5]}, "highest_power_factor_over_relaxation_time_1e10_W_per_m_K2_s": {"300 K": 9.6, "600 K": 27, "900 K": 55}, "doping_at_that_power_factor_per_cm3": {"300 K": 1e+20, "600 K": 1e+21, "900 K": 1e+21}, "seebeck_coefficient_at_that_power_factor_microvolt_per_K": {"300 K": 123, "600 K": 84, "900 K": 122}, "with_a_coefficient_of_at_least_100_microvolt_per_K": {"highest_power_factor_over_relaxation_time_1e10_W_per_m_K2_s": {"600 K": 27}, "doping_at_that_power_factor_per_cm3": {"600 K": 4e+20}, "seebeck_coefficient_at_that_power_factor_microvolt_per_K": {"600 K": 126}}, "gap_of_these_bands_eV": 1.66}, "ground_state": {"method": "r²SCAN", "program": "dft", "energy_above_hull_meV_per_atom": 39, "magnetic_order": "none"}, "notes_on_the_results": {"notes": ["The bands have a gap of 1.66 eV, against a gap of 1.68 eV without spin–orbit coupling.", "Within 0.3 eV of their top, the valence bands have maxima at Γ (one valley) and at Γ (one valley, 0.05 eV lower).", "The undoped values hang on the gap, and the coefficient above all on the assumption that electrons and holes have the same relaxation time. At 900 K they hold only for a perfect crystal, since a real one's defects can outnumber so few carriers. At 900 K the coefficient can be tens of μV/K off, since the sums count no state over 18 kT from the Fermi level. At 300 and 600 K the gap is too wide for the sums to give them.", "The highest power factor is sought among the dopings of 10¹⁷ to 10²¹ per cm³ that give the coefficient the carriers' own sign, and leave the Fermi level within 0.5 eV of the gap. At 600 and 900 K it is still rising at one of those limits. At 600 K its coefficient is under 100 μV/K in size, so the carriers' own conduction of heat would leave a poor thermoelectric."], "on_the_method": {"known_error": "In our only tests with gaps over 1 eV in r²SCAN, on three oxides and TiCoSb, whose gaps reach 2.2 eV, it fell short of all 14 measured coefficients, typically by a third."}}, "run_times": {"this_property": ["r²SCAN+SOC single point with band energies, 3 runs (4 atoms, 108 k-points): from 9 s (bands at 8 k-points) to 19 s (bands at 68 k-points) on 4 vCPUs (AMD EPYC), summing to 45 s.", "r²SCAN+SOC single point with band energies (4 atoms, 108 k-points, bands at 103 k-points): 11 s on 16 vCPUs (AMD EPYC).", "BoltzTraP2, band interpolation and Boltzmann transport (4 atoms, 14 bands, 209 irreducible k-points): 29 s on 4 vCPUs (AMD EPYC).", "BoltzTraP2, band interpolation and search for valleys (4 atoms, 14 bands, 209 irreducible k-points): 25 s on 4 vCPUs (AMD EPYC).", "Together these used 9.5 vCPU-minutes."]}}